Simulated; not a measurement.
{"formula": "Ba3Pt3Sn", "space_group": "Cmcm", "property": "orbital make-up of the electronic states", "method": {"name": "r²SCAN, with Löwdin's projections of the states", "program": "our DFT code", "known_error": "In our tests on 61 crystals, our DFT code and VASP agreed within 0.05 eV on a centre and 1 point on a share nine times in ten, but another choice of orbitals often changes a share by 10 to 60% of itself, and typically moves a centre by 0.1 eV, or by 0.3 for an early metal's d and 0.7 for a metal's p."}, "notes": ["Our DFT code projects the states on free atoms' orbitals, made orthogonal by Löwdin's method, and our own script averages over energy, so counts and shares are approximate.", "A shell's centre is the mean energy of the middle 80% of its filled states, over all its element's atoms, and its marks are the means around their 10% and 90% points. Its count includes its share of the bonds, so a formally empty shell has one too.", "Energies are from the Fermi level, and states are counted down to −12 eV, or −17 for Ba 5p, Sn 5s and Sn 5p. A shell may have gaps between its marks, so its centre is a mean and needn't be a level. Weight in a distant band can pull a mark far out, and the centre too.", "Densities of states are of both spins, and are converged to about 5%, except beside narrow peaks and in dips. Those at the Fermi level are averaged over about 0.1 eV, so beside a steep edge they take in its tail.", "The rest of the states lies in shells that aren't named, such as most elements' outer s, or in no orbital, as between the atoms. Most metals' empty p shells aren't projected on, so their neighbours' counts and shares take in part of that weight.", "The empty d shell of Ba is projected on for the shares, and not for the counts.", "The d shell of Ba is wide enough to take in part of the neighbours' states, so its weight at the Fermi level can be too high.", "These states are calculated without spin–orbit coupling, which would split Ba 5p, Pt 5d and Sn 5p."], "values": {"filled_shells": {"Ba 5p": {"electrons_per_atom": 6.0, "centre_eV": -13.91, "lower_mark_eV": -14.3, "upper_mark_eV": -13.5}, "Pt 5d": {"electrons_per_atom": 9.3, "centre_eV": -2.9, "lower_mark_eV": -4.1, "upper_mark_eV": -1.6}, "Sn 5s": {"electrons_per_atom": 1.6, "centre_eV": -7.37, "lower_mark_eV": -8.5, "upper_mark_eV": -1.8}, "Sn 5p": {"electrons_per_atom": 3.3, "centre_eV": -2.55, "lower_mark_eV": -5.6, "upper_mark_eV": -0.3}}, "states_at_the_fermi_level_per_eV_per_atom": 0.65, "mean_states_per_eV_per_atom_in_ranges_from_the_fermi_level": {"−1.5 to 0 eV": 0.49, "−0.3 to 0 eV": 0.58, "0 to 0.3 eV": 0.64, "0 to 1.5 eV": 0.65}, "shares_at_the_fermi_level_percent": {"Ba 5d": 37, "Pt 5d": 24, "Sn 5p": 23, "Sn 5s": 1, "the rest": 15}, "states_at_the_fermi_level_per_eV_per_atom_of_its_element": {"Ba 5d": 0.56, "Pt 5d": 0.36, "Sn 5s": 0.028, "Sn 5p": 1.05}}, "structure": {"cell": {"a": 4.618, "b": 11.592, "c": 14.981}, "sites": [["Ba", "4c", 0, 0.0101, 0.25], ["Ba", "8f", 0, 0.2766, 0.6055], ["Pt", "4c", 0, 0.329, 0.25], ["Pt", "8f", 0, 0.4306, 0.0853], ["Sn", "4a", 0, 0, 0]], "relaxed_in": "r²SCAN", "starting_structure": "a calculated one from the Alexandria database"}, "ground_state": {"method": "r²SCAN", "program": "our DFT code", "energy_above_hull_meV_per_atom": 89, "magnetic_order": "none"}, "notes_on_the_results": {"notes": ["Within 1.5 eV of the Fermi level the density of states, per eV and atom and averaged over about 0.1 eV, is highest (0.92) at the upper end of that range. Within 1.5 eV of the Fermi level it is lowest (0.37) at −1.40 eV."]}, "run_times": {"this_property": ["Our DFT code, r²SCAN single point with density of states, 2 runs (14 atoms, 192 k-points, 1,125-point k-mesh for the density of states): 1.9 to 2.2 min each on 16 vCPUs (Intel Xeon).", "Of these, the runs added for the analysis of the shells (methods run: r²SCAN) used 35 vCPU-minutes.", "Of these, the runs added for the analysis of the Fermi level (methods run: r²SCAN) used 30 vCPU-minutes.", "A calculation may also rest on runs that weren't added for it."]}}